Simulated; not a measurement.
{"molecule": "MoCl(NH2)", "what": "How amidochloromolybdenum ionises, takes up an electron and breaks into ions, in the gas", "formula": "H2ClMoN", "ligands": {"NH2": "amido"}, "about": "Each species is calculated as one molecule in vacuum, in its lowest form found. Molecules are chosen to fill series, and some have never been made.", "series": ["The ions of MCl(NH2), in the gas", "The ions of Mo(NH2)X, in the gas", "The ions of MoClX, in the gas", "The ions of MoOₙCl(NH2), in the gas", "The ions of MoClₙ(NH2), in the gas", "The ions of MoCl₂₋ₙ(NH2)ₙ, in the gas", "Ions by the loss of Cl from MCl(NH2), in the gas", "Ions by the loss of X from Mo(NH2)X, in the gas", "Ions by the loss of Cl from MoClX, in the gas", "Ions by the loss of Cl from MoOₙCl(NH2), in the gas", "Ions by the loss of Cl from MoClₙ(NH2), in the gas", "Ions by the loss of NH2 from MCl(NH2), in the gas", "Ions by the loss of NH2 from Mo(NH2)X, in the gas", "Ions by the loss of X from MoClX, in the gas", "Ions by the loss of NH2 from MoOₙCl(NH2), in the gas", "Ions by the loss of NH2 from MoClₙ(NH2), in the gas"], "method": {"program": "PySCF 2.15.1, with density fitting. Our own code converges most of its orbitals, by direct minimisation, moves the atoms, and does some of its sums in a faster order.", "structures": "Relaxed in ωB97X-D3(BJ) and def2-TZVP (def2-SVP on C and H past 12 atoms), with core potentials beyond Kr, and with diffuse s and p functions for an anion. Differences of its forces gave the harmonic vibrations. Hirshfeld's charges and spins rest on spherical, spin-restricted Hartree–Fock atoms in their ground configurations, with fractional fillings.", "search": "A neutral's shapes, conformers and spins were searched with the learned potential OrbMol-v2, and then with DFT. Each ion was relaxed in its likely spins, first in def2-SVP, from the neutral's structure, from forms that the potential proposed and, with up to 8 atoms, from stretched and bent ones. It's the lowest form that any start reached, even if its bonds changed. Other isomers weren't searched for, and may lie lower.", "energies": "Differences of single points on those structures, with all electrons and scalar relativity (X2C), in x2c-TZVPPall with diffuse s, p and d functions (on H, x2c-TZVPall with a diffuse s). Each electronic state is the lowest found in ωB97X-D3(BJ), and the other methods start from it. Open shells are unrestricted, and so is a singlet where that was found to lower it. The main method is ωB97M-V, whose VV10 term is added after convergence, and B2GP-PLYP is a double hybrid. Each species has the spin that is lowest in ωB97M-V, unless all three other functionals put another lower. PBE0, and r²SCAN more so, tend to spread a hole or an extra electron too widely, which makes such ions too stable. An anion counts only if it holds its electron, in ωB97M-V and at its own structure, since the energy of one that doesn't depends on the basis.", "CCSD(T)": "On BHandHLYP's determinant of the same state, in x2c-QZVPPall with diffuse s to f functions (on H, x2c-TZVPPall with diffuse s and p). The empty orbitals are cut to the natural ones with fillings over about 10⁻⁴, and MP2 adds the rest. The valence is correlated, with the outer core of groups 1 to 12 and the filled d shell of groups 13 and 14. It isn't extrapolated to a complete basis.", "shared_terms": "Every method's value includes the same spin–orbit shift, from two-component X2C with Boettger's screening, in a split-valence basis, with 30% exact and 70% non-collinear Slater exchange, whose spin part is scaled where a transition metal's spin would otherwise change. In tests that scaling itself lowered a state by up to 0.14 eV (2% of an ionisation energy), and which states had it isn't recorded. The shift can also miss much of a degenerate level's lowering, which matters most in small radicals of heavy metals. Adiabatic values and thresholds are for 0 K, with the same unscaled zero-point energies. Vertical ones have none. An affinity is positive where the anion lies below the neutral.", "neutrals_whose_search_was_refined_in_PBE0-D3(BJ)_in_dft": ["MoCl", "NH2"]}, "checks_against_measurements": ["On 24 measured vertical ionisation energies of transition metals' compounds (d⁰ and d¹⁰ halides and oxides, metallocenes and two carbonyls), ωB97M-V is off by a mean of 0.22 eV (2.3%), which passes the limit of 5% that was set beforehand, as do its trends. It had no case like this one, so this counts as unchecked.", "On 23 measured adiabatic ionisation energies of transition metals' compounds (small oxides, carbonyls, Cp compounds and three monofluorides), ωB97M-V is off by a mean of 0.22 eV (2.9%), which passes the limit of 5% that was set beforehand, as do its trends. It had no case like this one, so this counts as unchecked.", "On 36 measured adiabatic electron affinities of transition metals' compounds (mostly oxides and carbonyls, with only two halides), ωB97M-V is off by a mean of 0.20 eV (9.8%), which passes the limit of 12% that was set beforehand, as do its trends. It had no case like this one, so this counts as unchecked.", "On 14 measured vertical detachment energies (two thirds of them of metal halides' closed-shell anions), ωB97M-V is off by a mean of 0.13 eV (2.7%), but that is too few to judge. It gave no value for 1 more. Its mean signed error is -2.0%, and its largest is 0.22 eV. Its differences between related molecules are 17% off, and 5 of the 5 that are clearly not zero have the right sign. The other methods' mean errors are PBE0-D3(BJ) 11.1% on 14, r²SCAN-D4 15.0% on 14, B2GP-PLYP-D3(BJ) 5.4% on 14, CCSD(T) 1.2% on 14.", "On 16 measured thresholds of dissociative ionisation (of halomethanes, three hydrides and three carbonyls), ωB97M-V is off by a mean of 0.25 eV (2.1%), which passes the limit of 3% that was set beforehand, as do its trends. It had no case like this one, so this counts as unchecked.", "Vertical affinities and the other thresholds have no check of their own."], "check_of_the_search": "120 of these molecules, of up to 25 atoms, were drawn at random and calculated again from other starts, with twice the search. Of 63 main-group ones, 59 kept their ionisation energies and adiabatic affinity within 0.05 eV (about 0.5% of an ionisation energy), and in 1 a value changed by over 0.2 eV or only one search found the ion. Of 57 with a transition metal, 54 kept their ionisation energies and adiabatic affinity within 0.05 eV (about 0.5% of an ionisation energy), and in none a value changed by over 0.2 eV or only one search found the ion.", "check_in_a_second_code": "Psi4 1.11 repeated ωB97M-V's single points for 56 small molecules drawn at random, from its own first guess and with no search for the electronic state. Of 99 adiabatic ionisation energies and affinities, 88 agree within 0.02 eV (about 0.2% of an ionisation energy, or 1% of an affinity), and 9 differ by over 0.1 eV. In 8 of those Psi4's total energies are the higher, as they would be if it stopped in a higher state. The median difference is 0.3 meV. ", "doubts": ["Some of these results are doubtful; see the notes after them."], "ionisation": {"vertical_ionisation_energy": {"eV": {"ωB97M-V": 8.02, "PBE0-D3(BJ)": 8.07, "r²SCAN-D4": 8.12, "B2GP-PLYP-D3(BJ)": 8.08, "CCSD(T)": 8.13}, "agreement": "They agree on its sign, and span 0.11 eV (1% of ωB97M-V's).", "of_which_eV": {"spin–orbit": -0.01}}, "adiabatic_ionisation_energy": {"eV": {"ωB97M-V": 7.67, "PBE0-D3(BJ)": 7.66, "r²SCAN-D4": 7.59, "B2GP-PLYP-D3(BJ)": 7.64, "CCSD(T)": 7.7}, "agreement": "They agree on its sign, and span 0.11 eV (1% of ωB97M-V's).", "of_which_eV": {"zero-point": 0.01, "spin–orbit": 0.0}}, "the_ion's_relaxation_from_the_neutral's_structure_in_ωB97M-V_eV": -0.36, "the_orbital_that_is_emptied_in_ωB97M-V": {"percent_on": {"Mo 4d": 44, "Mo 5s": 38, "N 2p": 8, "Cl 3p": 4, "beyond the free atoms' filled and partly filled shells": 5}, "rms_radius_Å": 1.6, "without_that_electron_it_is_a": "quartet"}}, "attachment": {"vertical_electron_affinity": {"eV": {"ωB97M-V": 0.89, "PBE0-D3(BJ)": 0.62, "r²SCAN-D4": 0.55, "B2GP-PLYP-D3(BJ)": 0.74, "CCSD(T)": 0.88}, "agreement": "They agree on its sign, and span 0.34 eV (38% of ωB97M-V's).", "of_which_eV": {"spin–orbit": 0.0}}, "adiabatic_electron_affinity": {"eV": {"ωB97M-V": 1.13, "PBE0-D3(BJ)": 1.14, "r²SCAN-D4": 1.1, "B2GP-PLYP-D3(BJ)": 1.12, "CCSD(T)": 1.2}, "agreement": "They agree on its sign, and span 0.10 eV (9% of ωB97M-V's).", "of_which_eV": {"zero-point": 0.06, "spin–orbit": 0.0}}, "anion's_vertical_detachment_energy": {"eV": {"ωB97M-V": 1.6, "PBE0-D3(BJ)": 1.63, "r²SCAN-D4": 1.55, "B2GP-PLYP-D3(BJ)": 1.59, "CCSD(T)": 1.63}, "agreement": "They agree on its sign, and span 0.08 eV (5% of ωB97M-V's).", "of_which_eV": {"spin–orbit": 0.0}}, "the_ion's_relaxation_from_the_neutral's_structure_in_ωB97M-V_eV": -0.18, "the_extra_electron's_orbital_in_the_relaxed_anion_in_ωB97M-V": {"percent_on": {"Mo 4d": 65, "N 2p": 22, "Cl 3p": 7, "beyond the free atoms' filled and partly filled shells": 5}, "rms_radius_Å": 1.7, "without_that_electron_it_is_a": "quintet"}}, "breaking": {"a_threshold_is": "The least energy that an electron has to bring, for two parts at rest in their lowest forms. An ion can appear later than that, since no barrier or rate of breaking is calculated, and attachment happens only at the molecule's resonances, which aren't calculated either. A negative threshold means that the step gives out energy. To break a bond into neutrals or an ion pair, an electron usually has to excite the molecule first, which can take several eV more than the energy given. Only the breaks that are listed were calculated, and another, such as one within a ligand or the loss of H2 or HX, may need less.", "breaks": [{"parts": [{"species": "Mo(NH2)", "name": "amidomolybdenum", "spins": {"Mo(NH2)": "sextet", "Mo(NH2)⁺": "quintet", "Mo(NH2)⁻": "quintet"}, "in_ωB97M-V_eV": {"adiabatic ionisation energy": 6.75, "adiabatic electron affinity": 0.61}}, {"species": "Cl", "name": "chlorine atom", "spins": {"Cl": "doublet", "Cl⁺": "triplet", "Cl⁻": "singlet"}, "in_ωB97M-V_eV": {"adiabatic ionisation energy": 12.99, "adiabatic electron affinity": 3.59}}], "thresholds": [{"bond dissociation energy at 0 K": "MoCl(NH2) → Mo(NH2) + Cl", "eV": {"ωB97M-V": 4.45, "PBE0-D3(BJ)": 4.42, "r²SCAN-D4": 4.46, "B2GP-PLYP-D3(BJ)": 4.5, "CCSD(T)": 4.47}, "agreement": "They agree on its sign, and span 0.08 eV (2% of ωB97M-V's).", "of_which_eV": {"zero-point": -0.09, "spin–orbit": -0.04}}, {"dissociative ionisation": "e⁻ + MoCl(NH2) → Mo(NH2)⁺ + Cl + 2 e⁻", "eV": {"ωB97M-V": 11.2, "PBE0-D3(BJ)": 11.19, "r²SCAN-D4": 11.24, "B2GP-PLYP-D3(BJ)": 11.22, "CCSD(T)": 11.18}, "agreement": "They agree on its sign, and span 0.06 eV (1% of ωB97M-V's).", "of_which_eV": {"zero-point": -0.05, "spin–orbit": -0.04}, "dissociation_energy_of_MoCl(NH2)⁺_into_these_in_ωB97M-V_eV": 3.53}, {"dissociative ionisation": "e⁻ + MoCl(NH2) → Mo(NH2) + Cl⁺ + 2 e⁻", "eV": {"ωB97M-V": 17.44, "PBE0-D3(BJ)": 17.39, "r²SCAN-D4": 17.49, "B2GP-PLYP-D3(BJ)": 17.38, "CCSD(T)": 17.37}, "agreement": "They agree on its sign, and span 0.12 eV (1% of ωB97M-V's).", "of_which_eV": {"zero-point": -0.09, "spin–orbit": -0.01}, "dissociation_energy_of_MoCl(NH2)⁺_into_these_in_ωB97M-V_eV": 9.77}, {"dissociative attachment": "e⁻ + MoCl(NH2) → Mo(NH2)⁻ + Cl", "eV": {"ωB97M-V": 3.84, "PBE0-D3(BJ)": 4.02, "r²SCAN-D4": 4.06, "B2GP-PLYP-D3(BJ)": 3.98, "CCSD(T)": 3.78}, "agreement": "They agree on its sign, and span 0.28 eV (7% of ωB97M-V's).", "of_which_eV": {"zero-point": -0.08, "spin–orbit": -0.04}, "dissociation_energy_of_MoCl(NH2)⁻_into_these_in_ωB97M-V_eV": 4.97}, {"dissociative attachment": "e⁻ + MoCl(NH2) → Mo(NH2) + Cl⁻", "eV": {"ωB97M-V": 0.87, "PBE0-D3(BJ)": 0.9, "r²SCAN-D4": 0.89, "B2GP-PLYP-D3(BJ)": 0.99, "CCSD(T)": 0.95}, "agreement": "They agree on its sign, and span 0.12 eV (14% of ωB97M-V's).", "of_which_eV": {"zero-point": -0.09, "spin–orbit": 0.0}, "dissociation_energy_of_MoCl(NH2)⁻_into_these_in_ωB97M-V_eV": 1.99}, {"ion pair": "e⁻ + MoCl(NH2) → Mo(NH2)⁺ + Cl⁻ + e⁻", "eV": {"ωB97M-V": 7.61, "PBE0-D3(BJ)": 7.67, "r²SCAN-D4": 7.67, "B2GP-PLYP-D3(BJ)": 7.71, "CCSD(T)": 7.66}, "agreement": "They agree on its sign, and span 0.10 eV (1% of ωB97M-V's).", "of_which_eV": {"zero-point": -0.05, "spin–orbit": 0.0}}]}, {"parts": [{"species": "MoCl", "name": "molybdenum monochloride", "spins": {"MoCl": "sextet", "MoCl⁺": "quintet", "MoCl⁻": "septet"}, "in_ωB97M-V_eV": {"adiabatic ionisation energy": 7.99, "adiabatic electron affinity": 1.12}}, {"species": "NH2", "name": "amino radical", "spins": {"NH2": "doublet", "NH2⁺": "triplet", "NH2⁻": "singlet"}, "in_ωB97M-V_eV": {"adiabatic ionisation energy": 11.11, "adiabatic electron affinity": 0.67}}], "thresholds": [{"bond dissociation energy at 0 K": "MoCl(NH2) → MoCl + NH2", "eV": {"ωB97M-V": 3.36, "PBE0-D3(BJ)": 3.31, "r²SCAN-D4": 3.29, "B2GP-PLYP-D3(BJ)": 3.43, "CCSD(T)": 3.45}, "agreement": "They agree on its sign, and span 0.16 eV (5% of ωB97M-V's).", "of_which_eV": {"zero-point": -0.16, "spin–orbit": 0.0}}, {"dissociative ionisation": "e⁻ + MoCl(NH2) → MoCl⁺ + NH2 + 2 e⁻", "eV": {"ωB97M-V": 11.35, "PBE0-D3(BJ)": 11.45, "r²SCAN-D4": 11.6, "B2GP-PLYP-D3(BJ)": 11.46, "CCSD(T)": 11.59}, "agreement": "They agree on its sign, and span 0.25 eV (2% of ωB97M-V's).", "of_which_eV": {"zero-point": -0.16, "spin–orbit": -0.05}, "dissociation_energy_of_MoCl(NH2)⁺_into_these_in_ωB97M-V_eV": 3.68}, {"dissociative ionisation": "e⁻ + MoCl(NH2) → MoCl + NH2⁺ + 2 e⁻", "eV": {"ωB97M-V": 14.47, "PBE0-D3(BJ)": 14.4, "r²SCAN-D4": 14.37, "B2GP-PLYP-D3(BJ)": 14.51, "CCSD(T)": 14.57}, "agreement": "They agree on its sign, and span 0.20 eV (1% of ωB97M-V's).", "of_which_eV": {"zero-point": -0.22, "spin–orbit": 0.0}, "dissociation_energy_of_MoCl(NH2)⁺_into_these_in_ωB97M-V_eV": 6.8}, {"dissociative attachment": "e⁻ + MoCl(NH2) → MoCl⁻ + NH2", "eV": {"ωB97M-V": 2.24, "PBE0-D3(BJ)": 2.17, "r²SCAN-D4": 2.11, "B2GP-PLYP-D3(BJ)": 2.35, "CCSD(T)": 2.22}, "agreement": "They agree on its sign, and span 0.24 eV (11% of ωB97M-V's).", "of_which_eV": {"zero-point": -0.17, "spin–orbit": 0.01}, "dissociation_energy_of_MoCl(NH2)⁻_into_these_in_ωB97M-V_eV": 3.37}, {"dissociative attachment": "e⁻ + MoCl(NH2) → MoCl + NH2⁻", "eV": {"ωB97M-V": 2.69, "PBE0-D3(BJ)": 2.77, "r²SCAN-D4": 2.76, "B2GP-PLYP-D3(BJ)": 2.78, "CCSD(T)": 2.72}, "agreement": "They agree on its sign, and span 0.09 eV (3% of ωB97M-V's).", "of_which_eV": {"zero-point": -0.17, "spin–orbit": 0.0}, "dissociation_energy_of_MoCl(NH2)⁻_into_these_in_ωB97M-V_eV": 3.82}, {"ion pair": "e⁻ + MoCl(NH2) → MoCl⁺ + NH2⁻ + e⁻", "eV": {"ωB97M-V": 10.68, "PBE0-D3(BJ)": 10.91, "r²SCAN-D4": 11.07, "B2GP-PLYP-D3(BJ)": 10.81, "CCSD(T)": 10.86}, "agreement": "They agree on its sign, and span 0.39 eV (4% of ωB97M-V's).", "of_which_eV": {"zero-point": -0.17, "spin–orbit": -0.05}}]}], "notes": ["In ωB97M-V the lowest dissociative ionisation here is e⁻ + MoCl(NH2) → Mo(NH2)⁺ + Cl + 2 e⁻, at 11.20 eV. It's the lowest in the other methods too.", "In ωB97M-V the lowest dissociative attachment here is e⁻ + MoCl(NH2) → Mo(NH2) + Cl⁻, at 0.87 eV. It's the lowest in the other methods too."]}, "structures": [{"species": "MoCl(NH2)", "spin": "quintet", "⟨S²⟩_in_ωB97M-V": 6.02, "spins_relaxed": ["singlet", "triplet", "quintet"], "starts_relaxed": {"by the learned potential": 58, "by DFT": 15}, "in_ωB97X-D3(BJ)": {"parts": [{"part": "Mo", "count": 1, "Hirshfeld_charge_e": 0.46, "Hirshfeld_spin": 3.8}, {"part": "Cl", "count": 1, "distances_Å": {"Mo–Cl": 2.303}, "Hirshfeld_charge_e": -0.31, "Hirshfeld_spin": 0.12}, {"part": "NH2", "count": 1, "distances_Å": {"Mo–N": 1.937}, "Hirshfeld_charge_e": -0.15, "Hirshfeld_spin": 0.08}], "angles_degrees": {"Cl–Mo–N": [139]}, "zero_point_energy_eV": 0.707, "harmonic_wavenumbers_cm⁻¹": "93 315 384 593 617 681 1571 3537 3620", "atoms_Å": "Mo 0.000 0.000 0.000; Cl 1.403 0.734 -1.673; N -0.674 0.604 1.713; H -1.419 1.284 1.820; H -0.145 0.565 2.576"}}, {"species": "MoCl(NH2)⁺", "spin": "quartet", "⟨S²⟩_in_ωB97M-V": 3.79, "spins_relaxed": ["doublet", "quartet", "sextet"], "starts_relaxed": {"by the learned potential": 44, "by DFT": 13}, "in_ωB97X-D3(BJ)": {"parts": [{"part": "Mo", "count": 1, "Hirshfeld_charge_e": 0.92, "Hirshfeld_spin": 2.89}, {"part": "Cl", "count": 1, "distances_Å": {"Mo–Cl": 2.189}, "Hirshfeld_charge_e": -0.05, "Hirshfeld_spin": 0.14}, {"part": "NH2", "count": 1, "distances_Å": {"Mo–N": 1.85}, "Hirshfeld_charge_e": 0.13, "Hirshfeld_spin": -0.03}], "angles_degrees": {"Cl–Mo–N": [119]}, "zero_point_energy_eV": 0.716, "harmonic_wavenumbers_cm⁻¹": "116 224 462 635 736 787 1563 3457 3565", "atoms_Å": "Mo 0.000 0.000 0.000; Cl 1.940 -0.030 -1.013; N -0.079 0.552 1.764; H -0.961 0.580 2.281; H 0.694 0.862 2.350"}}, {"species": "MoCl(NH2)⁻", "spin": "sextet", "⟨S²⟩_in_ωB97M-V": 8.76, "spins_relaxed": ["doublet", "quartet", "sextet"], "electronic_energies_of_other_low_spins_over_this_one_eV": {"quartet": {"ωB97M-V": 0.06, "PBE0-D3(BJ)": 0.42, "r²SCAN-D4": 0.48, "B2GP-PLYP-D3(BJ)": 0.17}}, "starts_relaxed": {"by the learned potential": 60, "by DFT": 18}, "in_ωB97X-D3(BJ)": {"parts": [{"part": "Mo", "count": 1, "Hirshfeld_charge_e": -0.01, "Hirshfeld_spin": 4.68}, {"part": "Cl", "count": 1, "distances_Å": {"Mo–Cl": 2.484}, "Hirshfeld_charge_e": -0.55, "Hirshfeld_spin": 0.15}, {"part": "NH2", "count": 1, "distances_Å": {"Mo–N": 2.107}, "Hirshfeld_charge_e": -0.44, "Hirshfeld_spin": 0.17}], "angles_degrees": {"Cl–Mo–N": [175]}, "zero_point_energy_eV": 0.645, "harmonic_wavenumbers_cm⁻¹": "70 77 266 274 494 551 1555 3517 3594", "atoms_Å": "Mo 0.000 0.000 0.000; Cl 1.221 -0.173 -2.157; N -1.154 0.258 1.744; H -0.847 0.840 2.515; H -1.711 -0.488 2.145"}}], "notes_on_the_results": {"doubts": ["The quartet of MoCl(NH2)⁻ lies too close to its sextet to be sure of its spin.", "Mo(NH2) keeps 1 imaginary mode, of up to 197i cm⁻¹, which pushing the atoms that way didn't remove.", "The quintet of MoCl⁻ lies too close to its septet to be sure of its spin.", "In the reference determinant of B2GP-PLYP-D3(BJ), MoCl(NH2)⁻ at the neutral's structure is a mixture of spins (⟨S²⟩ is 4.12, against 3.75 for a pure quartet), which makes B2GP-PLYP-D3(BJ) less sure."]}, "run_times": ["search over shapes, conformers and spins, with the learned potential OrbMol-v2, 2 runs (4 to 5 atoms): 16 to 29 s each on 4 vCPUs (AMD EPYC).", "ωB97X-D3(BJ) relaxations of a neutral species, with its vibrations, and its single points in four functionals and with spin–orbit coupling, and its ions at that structure, its Hartree–Fock orbitals and its dipole in small fields, in PySCF, 5 runs (1 to 5 atoms): 20 to 710 s each on 4 vCPUs (AMD EPYC, Intel Xeon).", "CCSD(T) in a quadruple-zeta basis, in PySCF, 12 runs (2 to 5 atoms): 37 to 625 s each on 8 vCPUs (AMD EPYC, Intel Xeon).", "search over the ions' shapes, conformers and spins, with the learned potential OrbMol-v2, 3 runs (3 to 5 atoms): 15 to 32 s each on 4 vCPUs (AMD EPYC, Intel Xeon).", "ωB97X-D3(BJ) relaxations of a cation, with its vibrations, and its single points in four functionals and with spin–orbit coupling, in PySCF, 5 runs (1 to 5 atoms): 14 to 489 s each on 4 vCPUs (AMD EPYC).", "ωB97X-D3(BJ) relaxations of an anion, with its vibrations, and its single points in four functionals and with spin–orbit coupling, in PySCF, 5 runs (1 to 5 atoms): 13 to 611 s each on 4 vCPUs (AMD EPYC, Intel Xeon).", "CCSD(T) in a quadruple-zeta basis, in PySCF, 6 runs (1 to 3 atoms): 6 to 10 s each on 4 vCPUs (AMD EPYC)."]}